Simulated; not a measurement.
{"formula": "GaTeSe2", "space_group": "P1", "property": "relaxed structure and formation energy", "method": {"name": "r²SCAN+rVV10", "program": "dft"}, "notes": ["A learned potential took the relaxation's first steps, and DFT finished it. No distortion of lower symmetry was looked for, except any that an order of spins or orbitals brings, so the crystal may be unstable against one.", "The values with spin–orbit coupling rest on a further run, with no atom moved. All the others leave it out.", "The hull is built from a list of measured and predicted phases of these elements, in the same method. Most of those were relaxed by a learned potential and then loosely by DFT, which in a few left the potential's cell as it was.", "A label such as Ga1 counts that element's sites, in the structure's order.", "The formation energy is relative to α-Ga, trigonal Te and trigonal Se.", "Our list of phases has no other structure of this formula, so none was compared.", "Without spin–orbit coupling, a narrow gap in r²SCAN+rVV10 of a compound of Sb, Te, Hg or Tl can be too wide as well as too narrow."], "structure": {"cell": {"a": 6.23, "b": 6.172, "c": 7.225, "alpha": 101.17, "beta": 101.46, "gamma": 112.98}, "sites": [["Ga", "1a", 0, 0, 0], ["Ga", "1a", 0.3774, 0.6362, -0.0044], ["Te", "1a", 0.3549, 0.5972, 0.6165], ["Te", "1a", 0.9813, 0.8119, 0.4283], ["Se", "1a", -0.0011, 0.6199, 0.0367], ["Se", "1a", 0.4039, 0.2925, 0.079], ["Se", "1a", 0.7408, 1.0102, 0.2138], ["Se", "1a", 0.7586, 0.9864, 0.6854]], "relaxed_in": "r²SCAN+rVV10", "before_relaxation": {"source": "a calculated one from the Alexandria database", "space_group": "P1", "cell": {"a": 6.356, "b": 6.491, "c": 7.375, "alpha": 96.89, "beta": 101.87, "gamma": 114.5}, "sites": [["Ga", "1a", 0, 0, 0], ["Ga", "1a", 0.3697, 0.6396, 0.004], ["Te", "1a", 0.3484, 0.6326, 0.6282], ["Te", "1a", 0.9856, 0.8105, 0.4291], ["Se", "1a", 0.001, 0.6354, 0.0543], ["Se", "1a", 0.3981, 0.3005, 0.0789], ["Se", "1a", 0.7296, 0.9927, 0.2002], ["Se", "1a", 0.7722, 0.9797, 0.6776]]}}, "values": {"formation_energy_eV_per_atom": -0.336, "energy_above_hull_meV_per_atom": 109, "cohesive_energy_eV_per_atom": 3.07, "band_gap_eV": 0.93, "gap_is_direct": false, "least_direct_gap_eV": 1.03, "density_g_per_cm3": 4.93, "volume_Å3_per_atom": 29.89, "magnetic_order": "none", "formation_energy_with_spin_orbit_eV_per_atom": -0.336, "band_gap_with_spin_orbit_eV": 0.86, "least_direct_gap_with_spin_orbit_eV": 0.95, "dimensions_of_bonding": 3, "is_polar": true, "nearest_neighbours_Å": {"Ga–Se": 2.32, "Te–Se": 2.58}, "neighbours": {"Ga1": "4 Se at 2.32 to 2.46 Å [GaSe₄ tetrahedron, angles 94 to 123°]", "Ga2": "3 Se (1 at 2.37, 1 at 2.40 and 1 at 2.46 Å) and 1 Te at 2.67 Å [GaSe₃Te tetrahedron, angles 106 to 114°]", "Te1": "1 Se at 2.58 Å and 1 Ga at 2.67 Å (Se–Te–Ga 96°)", "Te2": "3 Se (1 at 2.72, 1 at 2.82 and 1 at 2.89 Å)", "Se1 and Se3": "2 Ga at 2.40 to 2.46 Å (95 to 106° apart) and 1 Te at 2.72 to 2.89 Å", "Se2": "2 Ga at 2.32 and 2.37 Å (105° apart)", "Se4": "1 Ga at 2.43 Å and 2 Te at 2.58 and 2.82 Å"}, "shortest_distances_of_other_pairs_Å": {"Ga–Ga": 3.63}, "lowest_mixture_of_other_formulas": [{"formula": "Ga2TeSe4", "space_group": "I4/m", "share_of_atoms": 0.875, "formation_energy_eV_per_atom": -0.509, "structure_is_from": "OQMD"}, {"formula": "Te", "share_of_atoms": 0.125}], "energy_above_that_mixture_meV_per_atom": 109}, "notes_on_the_results": {"notes": ["Through its 4 Se, Ga1 shares an edge with 1 Te, and corners with 3 Ga (Ga–Se–Ga 95 to 106°) and 2 Te. Through its 3 Se, Ga2 shares corners with 3 Ga (Ga–Se–Ga 95 to 106°) and 2 Te. Through its 1 Se, Te1 shares corners with 1 Ga and 1 Te (Te–Se–Te 102°). Through its 3 Se, Te2 shares an edge with 1 Ga, and corners with 3 Ga and 1 Te (Te–Se–Te 102°).", "No moments survive from a start with parallel spins.", "The band gap is indirect, from a point near k = (0.1, −0.26, 0.19) to a point near k = (0.33, 0.15, −0.66). The least direct gap lies at a point near k = (0.29, 0.19, −0.68). Here k is in the reciprocal axes of the conventional cell."], "on_the_method": {"known_error": "On compounds with a large volume per atom in our tests, it missed measured formation enthalpies by 0.06 eV per atom and volumes by 1.7% on average. Its competing phases and elements may have used any of our builds. Put on one zero, their energies agreed within 0.13 meV per atom in nine of ten, but about one magnetic run in fifty ended in another state."}}, "run_times": {"relaxation_and_ground_state": ["The learned potential PET-MAD, first guess at the structure, which DFT may not use (8 atoms): 13 s on 4 vCPUs (Intel Xeon).", "r²SCAN+rVV10 single point, 2 runs (8 atoms): 20 s (60 k-points) and 40 s (48 k-points, spin-polarised) on 4 vCPUs (Intel Xeon).", "r²SCAN+rVV10 single point (8 atoms, 180 k-points): 11 s on 16 vCPUs (Intel Xeon).", "r²SCAN+rVV10 relaxation (8 atoms, 48 k-points, 11 steps): 17 s on 16 vCPUs (Intel Xeon).", "r²SCAN+rVV10 single point with band energies, 3 runs (8 atoms, 100 k-points): from 11 s (bands at 34 k-points) to 28 s (bands at 308 k-points) on 16 vCPUs (Intel Xeon), summing to 53 s.", "r²SCAN+rVV10+SOC single point with band energies (8 atoms, 60 k-points, bands at 16 k-points): 22 s on 16 vCPUs (Intel Xeon).", "Together these used 32 vCPU-minutes."]}}